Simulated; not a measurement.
{"formula": "CsCuCl2F", "space_group": "I4/mmm", "property": "orbital make-up of the electronic states", "method": {"name": "r²SCAN+U+rVV10 (U = 3 eV on Cu), with Löwdin's projections of the states", "program": "our DFT code", "known_error": "In our tests on eleven compounds of Cr to Ni, VASP's U, which acts on other orbitals than our DFT code's, gave the d states 1 to 9 points more of the valence edge, in one made the lowest empty state another band's, and moved the d states' centre up by up to 0.4 eV and the anion's p down by up to 0.6 in the five where those were compared, while another choice of orbitals often changes a share by 10 to 60% of itself."}, "notes": ["Our DFT code projects the states on free atoms' orbitals, made orthogonal by Löwdin's method, and our own script averages over energy, so counts and shares are approximate.", "A shell's centre is the mean energy of the middle 80% of its filled states, over all its element's atoms, and its marks are the means around their 10% and 90% points. Its count includes its share of the bonds, so a formally empty shell has one too.", "What a shell has below the lowest energy that is counted, as in the 2s bands of N, O and F, is left out, so its count can be short.", "Energies are from the valence-band top, and states are counted down to −12 eV, or −17 for Cs 5p. A shell may have gaps between its marks, so its centre is a mean and needn't be a level. Weight in a distant band can pull a mark far out, and the centre too.", "The U lowers the filled states of the shell that it acts on and raises the empty ones, so these figures depend on its size.", "The shares of the highest filled and the lowest empty state are means over any states that are degenerate with them. Those within 0.3 eV can differ, since a flatter band nearby can outweigh that state.", "The rest of the states lies in shells that aren't named, such as most elements' outer s, or in no orbital, as between the atoms. Most metals' empty p shells aren't projected on, so their neighbours' counts and shares take in part of that weight.", "The empty d shell of Cs isn't projected on, so the other atoms' shares take in part of that weight.", "These states are calculated without spin–orbit coupling, which would split Cs 5p.", "The remaining notes are on the crystal's structure and ground state.", "In our tests on five chlorides and bromides, the gap in r²SCAN with a U was up to 1.5 eV too narrow. We have tested no fluoride, whose gap may be several eV too narrow.", "r²SCAN+U+rVV10 can choose the wrong magnetic order, or give one to a crystal that really has none."], "caution": "The crystal's structure or ground state is in some doubt; see the notes after the results.", "structure": {"cell": {"a": 6.854, "c": 9.889}, "sites": [["Cs", "4d", 0, 0.5, 0.25], ["Cu", "2a", 0, 0, 0], ["Cu", "2b", 0, 0, 0.5], ["Cl", "8h", 0.2342, 0.2342, 0], ["F", "4e", 0, 0, 0.316]], "relaxed_in": "r²SCAN+U+rVV10 (U = 3 eV on Cu)", "starting_structure": "a calculated one, made by putting other elements into a structure from the Materials Project or the Crystallography Open Database and relaxing it with the learned potential PET-OMat"}, "values": {"filled_shells": {"Cs 5p": {"electrons_per_atom": 6.0, "centre_eV": -6.46, "lower_mark_eV": -6.7, "upper_mark_eV": -5.5}, "Cu 3d": {"electrons_per_atom": 9.3, "centre_eV": -4.03, "lower_mark_eV": -5.5, "upper_mark_eV": -2.1}, "Cl 3p": {"electrons_per_atom": 5.6, "centre_eV": -2.32, "lower_mark_eV": -4.9, "upper_mark_eV": -1.2}, "F 2p": {"electrons_per_atom": 5.7, "centre_eV": -2.88, "lower_mark_eV": -5.0, "upper_mark_eV": -1.7}}, "shares_within_0.3_eV_of_the_valence_band_top_percent": {"Cl 3p": 74, "Cu 3d": 24, "F 2p": 1, "the rest": 1}, "shares_within_0.3_eV_of_the_conduction_band_bottom_percent": {"Cu 3d": 52, "Cl 3p": 36, "F 2p": 5, "the rest": 6}, "shares_of_the_highest_filled_state_percent": {"Cl 3p": 75, "Cu 3d": 24, "the rest": 1}, "shares_of_the_lowest_empty_state_percent": {"Cu 3d": 51, "Cl 3p": 32, "F 2p": 10, "the rest": 7}}, "ground_state": {"method": "r²SCAN+U+rVV10", "program": "our DFT code", "energy_above_hull_meV_per_atom": 66, "magnetic_order": "antiferromagnetic"}, "notes_on_the_results": {"notes": ["The highest energy at which Cs 5p holds most of the states is −6.22 eV, and the next band begins 0.15 eV above that.", "The remaining notes are on the crystal's structure and ground state.", "The electrons with a U may settle in several states, and this is the lowest that a search found in this cell."]}, "run_times": {"this_property": ["Our DFT code, r²SCAN+U+rVV10 single point with density of states (20 atoms, 75 k-points, 384-point k-mesh for the density of states, spin-polarised): 55 s on 16 vCPUs (Intel Xeon)."]}}